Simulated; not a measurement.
{"formula": "Au5Sn7", "space_group": "C2/m", "property": "plasma frequency and Fermi velocity", "method": {"name": "r²SCAN", "program": "The DFT code and BoltzTraP2 26.3.1", "known_error": "In our tests on 28 metals, its plasma frequencies missed the measured ones by 13% in the median and were mostly too high, most of all in the magnets Fe and FeSn, at 1.7 and 2.6 times the measured."}, "notes": ["BoltzTraP2 interpolated the bands from 4774 irreducible k-points. The sums over the Fermi surface are at 300 K, without spin–orbit coupling. The plasma frequency is Drude's, unscreened. All electrons are taken to have one mean free path λ, which isn't calculated. Correlations that make electrons heavier are left out."], "values": {"plasma_frequency_eV": 5.38, "rms_fermi_velocity_1e5_m_per_s": 8.45, "resistivity_times_mean_free_path_1e-16_ohm_m2": 15.5, "lowest_plasma_frequency_eV": 4.38, "highest_plasma_frequency_eV": 6.45, "resistivity_times_mean_free_path_along_best_axis_1e-16_ohm_m2": 11.7, "resistivity_times_mean_free_path_along_worst_axis_1e-16_ohm_m2": 22.1}, "structure": {"cell": {"a": 13.917, "b": 3.812, "c": 11.34, "beta": 104.47}, "sites": [["Au", "2a", 0, 0, 0], ["Au", "4i", 0.1164, 0, 0.4141], ["Au", "4i", 0.3047, 0, 0.1934], ["Sn", "2d", 0, 0.5, 0.5], ["Sn", "4i", 0.0457, 0, 0.7797], ["Sn", "4i", 0.2494, 0, 0.641], ["Sn", "4i", 0.3399, 0, 0.9517]], "relaxed_in": "r²SCAN", "starting_structure": "a calculated one from the Alexandria database"}, "ground_state": {"method": "r²SCAN", "program": "dft", "energy_above_hull_meV_per_atom": 66, "magnetic_order": "none"}, "notes_on_the_results": {"notes": ["The plasma frequency is 6.45 eV along b, 5.11 at 9° from [10−1] and 4.38 at 21° from [101], with a root mean square of 5.38. On their own k-mesh, these sums have 0.38 states per eV and atom at the Fermi level.", "The resistivity times λ is 11.7 × 10⁻¹⁶ Ω m² along b, 16.0 at 6° from [10−1] and 22.1 at 18° from [101], with a harmonic mean of 15.5."]}, "run_times": {"this_property": ["r²SCAN single point with band energies, 14 runs (12 atoms, 160 k-points): from 27 s (bands at 551 k-points) to 85 s (bands at 955 k-points) on 16 vCPUs, summing to 11 min.", "BoltzTraP2, band interpolation and Boltzmann transport, 4 runs (12 atoms): from 8 s (8 bands, 82 irreducible k-points) to 16 s (9 bands, 1,564 irreducible k-points) on 4 vCPUs (AMD EPYC), summing to 46 s.", "BoltzTraP2, band interpolation and Boltzmann transport (12 atoms, 9 bands, 4,774 irreducible k-points): 1.8 min on 32 vCPUs (AMD EPYC).", "Together these used 4.0 vCPU-hours."]}}